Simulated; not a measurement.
{"step": "cyclo[CCHCHCHCHCH]* → cyclo[CCCHCHCHCH]* + H*", "face": "CsCl-type RuSi(110)", "about": "Part of a network of reactions for the thermal atomic layer deposition of RuSi on itself. The slab was cut from the crystal at rev-vdW-DF2's lattice (a = 2.931 Å), and is 6.3 Å thick, with its lowest 50% of atoms held and Ru and Si outermost. In rev-vdW-DF2 it had the lowest surface energy of 8 endings of 5 low-index faces that aren't polar, each in its smallest cell, at chemical potentials midway between those of the film's equilibria with its two neighbouring solids. In rev-vdW-DF2's tests of this slab with Cl, CO and an adatom, a finer k-mesh than the energies' moved an energy of adsorption by up to 0.03 eV (1.5%), a wider cell (where the site was the same) by 0.02 eV (1.1%), and more held layers by 0.04 eV (2.2%), where the percentages are of those energies' mean size. The film is taken to be this form of the crystal, though it may grow in another, or be amorphous.", "method": "Plane-wave PAW DFT in our DFT code. rev-vdW-DF2 made the structures and vibrations, from starts that learned potentials proposed, and r²SCAN+rVV10, optB88-vdW and RPBE are single points on those structures. optB88-vdW is close kin to rev-vdW-DF2, so their agreement shows little, and RPBE has no dispersion, so it binds large fragments too weakly. A star marks what is adsorbed. Each fragment is alone in its cell on a clean face, where a film that grows is crowded and rough. Energies are electronic, with no zero-point energy unless they say so. The slab is Ru32Si32, with its lowest 32 atoms held, in a cell of 0.97 nm² by 25 Å, with a dipole correction. Its k-mesh is 2×2 shifted for structures and 3×3 for energies, which are extrapolated from a Gaussian smearing of 0.2 eV. Each energy had a search for lower electronic states. rev-vdW-DF2's also tested for a magnet, and the other methods have spin only where it found one. Wavenumbers are with the slab held still, so by the reduced mass the stretch of a bond to one of its atoms is too low, by up to about half where that atom is much the lighter. Reactants and products are each at their lowest found, and apart, from runs that aren't among those timed here. Atoms count as bonded within 1.22 times the sum of their covalent radii plus 0.1 Å, and hollows of different stacking aren't told apart.", "search": "The learned potential PET-MAD began 18 scans and 40 guesses with the bonds half made, and refined the lowest, which it also tried at 24 other places. Another learned potential climbed from 32 copies of the lowest tops. DFT tried 4 of the lowest paths, and a lower one may exist. Moves between sites and conformers are taken to be faster than the step. One calculator jumped between all these structures, which is the likely cause of any warning on its trajectory's energy.", "known_errors": ["Against 15 barriers of small molecules on Ru, Rh, Ir and NiAl, derived from measurements (three are those of functionals that match molecular beams, one of them RPBE), the mean absolute error was 0.41 eV (46% of the mean size) in rev-vdW-DF2, 0.50 (55%) in r²SCAN+rVV10, 0.35 (39%) in optB88-vdW and 0.16 (18%) in RPBE. On average rev-vdW-DF2 put the 7 from the gas 0.56 eV (77%) too low, the 5 splittings on the surface 0.29 eV (31%) too low and the 3 recombinations 0.28 eV (22%) too high. In rev-vdW-DF2, 29 differences between them of over 0.2 eV (0.87 on average) were 58% off, and 86% had the right sign. So rev-vdW-DF2 missed our pass mark (0.2 eV and 25%, with differences under 50% off and 85% right in sign). RPBE met it. Trends between faces are barely tested. No measured case had a halogen, a precursor or a large ligand, or was on Mo or a silicide.", "A random 162 steps were searched again on PET-MAD alone, about three times as hard and from another seed. In rev-vdW-DF2 its top was over 0.1 eV lower (about 14% of a typical barrier) in 24, and that much higher in 11. Only 10 of the lower ones were converged saddles that lead to the products, and those were at most 0.5 eV lower.", "As a test of the program alone, VASP made r²SCAN+rVV10 single points on the same structures for 1099 steps of smaller fragments without spin. Its barriers differed from our DFT code's by a mean 0.004 eV (0.6% of their mean size), and by at most 0.03."], "outcome": "The top is a saddle that was converged on DFT's forces, with a negative curvature along its mode. DFT relaxations from its two sides gave the structures before and after it. Those could stop at 0.05 eV/Å, so either may be a shelf and no true minimum.", "top_above_the_reactants_eV": {"rev-vdW-DF2": 0.93, "r²SCAN+rVV10": 1.01, "optB88-vdW": 0.96, "RPBE": 0.74, "range": "0.27 eV, 30% of their mean size (0.08 eV without RPBE)"}, "reaction_energy_eV": {"rev-vdW-DF2": 0.55, "r²SCAN+rVV10": 0.63, "optB88-vdW": 0.55, "RPBE": 0.35, "range": "0.28 eV, 54% of their mean size (0.08 eV without RPBE)", "signs": "agree"}, "rates": {"about": "By transition-state theory, at kT/h over the highest in free energy of the top and the two sides, with no tunnelling, diffusion or count of equivalent paths. Where two fragments meet, a constant is per site, and is to be multiplied by both coverages. The adsorbate's atoms vibrate harmonically on a rigid slab, with imaginary modes and those under 50 cm⁻¹ raised to that, which understates the entropy of what is loosely bound.", "°C": [200, 300, 400], "forward": {"rev-vdW-DF2_zero_point_change_to_the_top_eV": -0.15, "rev-vdW-DF2_prefactor_over_the_top_at_300_°C_per_s": "1.3e+13", "log10_rate_constant_per_s": {"rev-vdW-DF2": [4.7, 6.3, 7.4], "r²SCAN+rVV10": [3.9, 5.6, 6.7], "optB88-vdW": [4.4, 6.0, 7.1], "RPBE": [6.7, 7.9, 8.7], "range": [2.8, 2.3, 2.0], "range_without_RPBE": [0.8, 0.7, 0.7]}}, "backward": {"rev-vdW-DF2_zero_point_change_to_the_top_eV": -0.01, "rev-vdW-DF2_prefactor_over_the_top_at_300_°C_per_s": "3.5e+12", "log10_rate_constant_per_s": {"rev-vdW-DF2": [8.6, 9.3, 9.8], "r²SCAN+rVV10": [8.6, 9.3, 9.8], "optB88-vdW": [8.2, 9.0, 9.5], "RPBE": [8.4, 9.1, 9.7], "range": [0.4, 0.3, 0.3], "range_without_RPBE": [0.4, 0.3, 0.3]}}}, "in_rev-vdW-DF2": {"apart": {"cyclo[CCHCHCHCHCH]*": "C to 1 Si; C to 1 Ru (×2)", "cyclo[CCCHCHCHCH]*": "C to 1 Ru and 1 Si; C to 1 Ru", "H*": "H to 1 Ru"}, "along_the_path": {"before": {"eV_against_the_top_on_the_structures_mesh": -0.92, "parting_C10–H11_Å": 1.09, "bonded": "C to 1 Si; C to 1 Ru (×2)"}, "top": {"eV_against_the_top_on_the_structures_mesh": 0.0, "parting_C10–H11_Å": 1.69, "bonded": "C to 1 Ru and 1 Si; C to 1 Ru; H to 1 Ru"}, "after": {"eV_against_the_top_on_the_structures_mesh": -0.1, "parting_C10–H11_Å": 2.59, "bonded": "C to 1 Ru and 1 Si; C to 2 Ru; H to 1 Ru and 1 Si"}}, "at_the_top": {"bonds_to_the_slab_Å": {"C1–Si(s)": [1.91], "C1–Ru(s)": [2.38], "C10–Ru(s)": [2.1], "H11–Ru(s)": [1.64]}, "own_bonds_Å": {"C1–C2": 1.42, "C2–C4": 1.38, "C4–C6": 1.41, "C6–C8": 1.39, "C1–C10": 1.42, "C8–C10": 1.41}, "bader_charge_e": -0.88, "bader_charges_e": {"C1": -0.71, "C2": -0.02, "C4": -0.01, "C6": -0.01, "C8": -0.01, "C10": -0.2}, "work_function_eV": {"clean": 5.14, "with_it": 4.42}, "d_band_centre_of_the_bonded_atoms_when_clean_eV": -1.33, "largest_move_of_a_slab_atom_Å": 0.29, "wavenumbers_cm-1": "537i 63 95 130 222 259 274 388 428 454 629 648 686 726 842 933 967 976 995 1025 1103 1152 1200 1305 1384 1397 1507 1546 1864 3057 3072 3084 3096", "structure_Å": "C1 0.00 0.00 1.72; C2 -0.74 -0.58 2.79; H3 -1.83 -0.63 2.72; C4 -0.08 -1.03 3.92; H5 -0.65 -1.46 4.74; C6 1.32 -0.95 4.00; H7 1.83 -1.31 4.90; C8 2.07 -0.41 2.97; H9 3.16 -0.35 3.05; C10 1.42 0.06 1.81; H11 2.05 1.59 1.45; Si(s) -0.67 0.91 0.18; Ru(s) 0.49 -1.46 -0.10; Ru(s) 2.25 0.80 0.03"}}, "run_times": ["a search for a fragment's poses with the learned potential PET-MAD (75 atoms): 730 s on 16 vCPUs (AMD EPYC).", "a search for a step's saddles with the learned potential PET-MAD (75 atoms): 835 s on 16 vCPUs (AMD EPYC).", "rev-vdW-DF2 search for a saddle and its ends in our DFT code, with the learned potential PET-MAD choosing the steps, 2 runs (75 atoms): 255 to 473 s each on 16 vCPUs (AMD EPYC).", "rev-vdW-DF2 relaxation of a slab in our DFT code (64 atoms): 22 s on 16 vCPUs (AMD EPYC).", "rev-vdW-DF2 single point on a slab in our DFT code, with a search for lower electronic states, 3 runs (64 to 75 atoms): 13 to 214 s each on 16 vCPUs (AMD EPYC).", "r²SCAN+rVV10 single point on a slab in our DFT code, with a search for lower electronic states, 2 runs (64 to 75 atoms): 79 to 154 s each on 16 vCPUs (AMD EPYC).", "optB88-vdW single point on a slab in our DFT code, with a search for lower electronic states, 2 runs (64 to 75 atoms): 22 to 43 s each on 16 vCPUs (AMD EPYC).", "RPBE single point on a slab in our DFT code, with a search for lower electronic states, 2 runs (64 to 75 atoms): 19 to 70 s each on 16 vCPUs (AMD EPYC, Intel Xeon).", "searches for saddles and their ends with a learned potential, and not DFT (75 atoms): 25 s on one shared H100.", "rev-vdW-DF2 force constants of an adsorbate by finite differences in our DFT code, 2 runs (75 atoms): 383 to 842 s each on 16 vCPUs (AMD EPYC)."]}